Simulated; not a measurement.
{"series": "The cleavage of WC-type crystals on (1 0 -1 1)", "what_changes": "the crystal", "about": "These values are gathered from the members' own records, and the series may have further members that aren't given here. A pair of members is compared in the methods that have both. The methods disagree on it if two put it in opposite orders, each by more than any stated margin, and it's otherwise too close to tell if one is within that margin. Signs are counted likewise. A percentage is null where the mean size is within the margin. Agreement between methods doesn't show that they're right.", "quantities": [{"quantity": "the lowest relaxed work of separation, in J/m²", "methods_and_checks": ["The work of separation is the energy to part the crystal at a cut, per unit area, and so is the sum of the two new faces' energies. The rigid one moves the two sides apart with no atom relaxed, and the traction is its slope with the opening. r²SCAN relaxed a member in VASP 6.6.1 (a patched build), and any other functional is a single point on its structures, strained to its own lattice but for HSE06 and r²SCAN+rVV10. The main method missed its check against published measurements, most of them taken from abstracts or at second hand: Griffith's toughness was off by 64% (1.3 MPa√m) at the median of 12 measured planes of metallic crystals, and too low in 9, as plastic flow adds to the real one, and the order was right in 60% of the pairs whose measurements differ by over 30%. The plane of lowest toughness was one that is seen to cleave most readily in 36 of 47 crystals."], "members": [{"member": "MoP", "note": "From either of two starts, a single point for PBEsol's value kept under half the moments of the state that it repeats, so it may be another magnetic state's. r²SCAN gave the host's atoms at the faces moments of up to 0.73 μB, though the crystal isn't a magnet. It tends to overstate metals' magnetism.", "r2SCAN": 4.14, "PBEsol": 4.58, "RPBE": 3.53, "r2SCAN+rVV10": 4.73}, {"member": "TaN", "note": "r²SCAN gave the host's atoms at the faces moments of up to 0.4 μB, though the crystal isn't a magnet. It tends to overstate metals' magnetism.", "r2SCAN": 6.52, "PBEsol": 6.71, "RPBE": 5.44, "r2SCAN+rVV10": 7.24}], "agreement": {"margin": 0.03, "all methods": {"on_each_member's_sign": {"agree": 2, "disagree": 0}, "on_each_pair's_order": {"agree": 1, "disagree": 0}}, "PBEsol against r2SCAN": {"on_each_member's_sign": {"agree": 2, "disagree": 0}, "on_each_pair's_order": {"agree": 1, "disagree": 0}, "mean_difference": 0.315, "mean_absolute_difference_as_percent_of_the_mean_size": 5.9, "mean_absolute_difference_in_changes_between_members_as_percent_of_their_mean_size": 10.5}, "RPBE against r2SCAN": {"on_each_member's_sign": {"agree": 2, "disagree": 0}, "on_each_pair's_order": {"agree": 1, "disagree": 0}, "mean_difference": -0.845, "mean_absolute_difference_as_percent_of_the_mean_size": 15.9, "mean_absolute_difference_in_changes_between_members_as_percent_of_their_mean_size": 19.7}, "r2SCAN+rVV10 against r2SCAN": {"on_each_member's_sign": {"agree": 2, "disagree": 0}, "on_each_pair's_order": {"agree": 1, "disagree": 0}, "mean_difference": 0.655, "mean_absolute_difference_as_percent_of_the_mean_size": 12.3, "mean_absolute_difference_in_changes_between_members_as_percent_of_their_mean_size": 5.5}}}, {"quantity": "the rigid work of separation, in J/m²", "methods_and_checks": ["The work of separation is the energy to part the crystal at a cut, per unit area, and so is the sum of the two new faces' energies. The rigid one moves the two sides apart with no atom relaxed, and the traction is its slope with the opening. r²SCAN relaxed a member in VASP 6.6.1 (a patched build), and any other functional is a single point on its structures, strained to its own lattice but for HSE06 and r²SCAN+rVV10. The main method missed its check against published measurements, most of them taken from abstracts or at second hand: Griffith's toughness was off by 64% (1.3 MPa√m) at the median of 12 measured planes of metallic crystals, and too low in 9, as plastic flow adds to the real one, and the order was right in 60% of the pairs whose measurements differ by over 30%. The plane of lowest toughness was one that is seen to cleave most readily in 36 of 47 crystals."], "members": [{"member": "MoP", "note": "From either of two starts, a single point for PBEsol's value kept under half the moments of the state that it repeats, so it may be another magnetic state's. r²SCAN gave the host's atoms at the faces moments of up to 0.73 μB, though the crystal isn't a magnet. It tends to overstate metals' magnetism.", "r2SCAN": 4.69, "PBEsol": 5.01, "RPBE": 3.99, "r2SCAN+rVV10": 5.28}, {"member": "TaN", "note": "r²SCAN gave the host's atoms at the faces moments of up to 0.4 μB, though the crystal isn't a magnet. It tends to overstate metals' magnetism.", "r2SCAN": 6.92, "PBEsol": 7.05, "RPBE": 5.81, "r2SCAN+rVV10": 7.65}], "agreement": {"margin": 0.03, "all methods": {"on_each_member's_sign": {"agree": 2, "disagree": 0}, "on_each_pair's_order": {"agree": 1, "disagree": 0}}, "PBEsol against r2SCAN": {"on_each_member's_sign": {"agree": 2, "disagree": 0}, "on_each_pair's_order": {"agree": 1, "disagree": 0}, "mean_difference": 0.225, "mean_absolute_difference_as_percent_of_the_mean_size": 3.9, "mean_absolute_difference_in_changes_between_members_as_percent_of_their_mean_size": 8.5}, "RPBE against r2SCAN": {"on_each_member's_sign": {"agree": 2, "disagree": 0}, "on_each_pair's_order": {"agree": 1, "disagree": 0}, "mean_difference": -0.905, "mean_absolute_difference_as_percent_of_the_mean_size": 15.6, "mean_absolute_difference_in_changes_between_members_as_percent_of_their_mean_size": 18.4}, "r2SCAN+rVV10 against r2SCAN": {"on_each_member's_sign": {"agree": 2, "disagree": 0}, "on_each_pair's_order": {"agree": 1, "disagree": 0}, "mean_difference": 0.66, "mean_absolute_difference_as_percent_of_the_mean_size": 11.4, "mean_absolute_difference_in_changes_between_members_as_percent_of_their_mean_size": 6.3}}}, {"quantity": "the peak of the rigid traction, in GPa", "methods_and_checks": ["The work of separation is the energy to part the crystal at a cut, per unit area, and so is the sum of the two new faces' energies. The rigid one moves the two sides apart with no atom relaxed, and the traction is its slope with the opening. r²SCAN relaxed a member in VASP 6.6.1 (a patched build), and any other functional is a single point on its structures, strained to its own lattice but for HSE06 and r²SCAN+rVV10. The main method missed its check against published measurements, most of them taken from abstracts or at second hand: Griffith's toughness was off by 64% (1.3 MPa√m) at the median of 12 measured planes of metallic crystals, and too low in 9, as plastic flow adds to the real one, and the order was right in 60% of the pairs whose measurements differ by over 30%. The plane of lowest toughness was one that is seen to cleave most readily in 36 of 47 crystals."], "members": [{"member": "MoP", "note": "From either of two starts, a single point for PBEsol's value kept under half the moments of the state that it repeats, so it may be another magnetic state's. r²SCAN gave the host's atoms at the faces moments of up to 0.73 μB, though the crystal isn't a magnet. It tends to overstate metals' magnetism.", "r2SCAN": 36.9, "PBEsol": 39.3, "RPBE": 33.5, "r2SCAN+rVV10": 38.3}, {"member": "TaN", "note": "r²SCAN gave the host's atoms at the faces moments of up to 0.4 μB, though the crystal isn't a magnet. It tends to overstate metals' magnetism.", "r2SCAN": 61.9, "PBEsol": 61.9, "RPBE": 53.9, "r2SCAN+rVV10": 63.9}], "agreement": {"margin": 0.3, "all methods": {"on_each_member's_sign": {"agree": 2, "disagree": 0}, "on_each_pair's_order": {"agree": 1, "disagree": 0}}, "PBEsol against r2SCAN": {"on_each_member's_sign": {"agree": 2, "disagree": 0}, "on_each_pair's_order": {"agree": 1, "disagree": 0}, "mean_difference": 1.2, "mean_absolute_difference_as_percent_of_the_mean_size": 2.4, "mean_absolute_difference_in_changes_between_members_as_percent_of_their_mean_size": 9.6}, "RPBE against r2SCAN": {"on_each_member's_sign": {"agree": 2, "disagree": 0}, "on_each_pair's_order": {"agree": 1, "disagree": 0}, "mean_difference": -5.7, "mean_absolute_difference_as_percent_of_the_mean_size": 11.5, "mean_absolute_difference_in_changes_between_members_as_percent_of_their_mean_size": 18.4}, "r2SCAN+rVV10 against r2SCAN": {"on_each_member's_sign": {"agree": 2, "disagree": 0}, "on_each_pair's_order": {"agree": 1, "disagree": 0}, "mean_difference": 1.7, "mean_absolute_difference_as_percent_of_the_mean_size": 3.4, "mean_absolute_difference_in_changes_between_members_as_percent_of_their_mean_size": 2.4}}}, {"quantity": "Griffith's toughness at its least, in MPa√m", "methods_and_checks": ["The work of separation is the energy to part the crystal at a cut, per unit area, and so is the sum of the two new faces' energies. The rigid one moves the two sides apart with no atom relaxed, and the traction is its slope with the opening. r²SCAN relaxed a member in VASP 6.6.1 (a patched build), and any other functional is a single point on its structures, strained to its own lattice but for HSE06 and r²SCAN+rVV10. The main method missed its check against published measurements, most of them taken from abstracts or at second hand: Griffith's toughness was off by 64% (1.3 MPa√m) at the median of 12 measured planes of metallic crystals, and too low in 9, as plastic flow adds to the real one, and the order was right in 60% of the pairs whose measurements differ by over 30%. The plane of lowest toughness was one that is seen to cleave most readily in 36 of 47 crystals."], "members": [{"member": "MoP", "note": "From either of two starts, a single point for PBEsol's value kept under half the moments of the state that it repeats, so it may be another magnetic state's. r²SCAN gave the host's atoms at the faces moments of up to 0.73 μB, though the crystal isn't a magnet. It tends to overstate metals' magnetism.", "r2SCAN": 1.27}, {"member": "TaN", "note": "r²SCAN gave the host's atoms at the faces moments of up to 0.4 μB, though the crystal isn't a magnet. It tends to overstate metals' magnetism.", "r2SCAN": 2.03}]}]}